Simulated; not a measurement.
{"formula": "Ca2CuAuAs2", "space_group": "P-6m2", "property": "electric field gradients and quadrupole couplings", "method": {"name": "r²SCAN", "program": "dft", "known_error": "These runs use's own PAW data, which differ from the ground state's."}, "notes": ["The gradients are for atoms at rest. Vzz is the tensor's principal value of largest size. A coupling is the size of eQVzz/h, for the isotope's tabulated quadrupole moment Q (Stone, IAEA, INDC(NDS)-0833, 2021). A site's number counts its element's sites in the structure's order.", "Spin–orbit coupling is left out, which can move the gradients at and beside Au. In our tests it moved some heavy elements' by next to nothing, and Bi's in Bi₂Se₃ by over half."], "caution": "Some of these results are doubtful; see the notes after them.", "values": {"sites": {"Ca": {"Vzz_1e21_V_per_m2": -0.04}, "Cu": {"Vzz_1e21_V_per_m2": 7.55, "asymmetry": 0.0, "isotope": "63Cu", "quadrupole_coupling_size_MHz": 40.2, "highest_NQR_line_MHz": 20.1}, "Au": {"Vzz_1e21_V_per_m2": 50.1, "asymmetry": 0.0, "Vzz_axis": "along c", "isotope": "197Au", "quadrupole_coupling_size_MHz": 663, "highest_NQR_line_MHz": 331}, "As1": {"Vzz_1e21_V_per_m2": -11.7, "asymmetry": 0.0, "isotope": "75As", "quadrupole_coupling_size_MHz": 87.7, "highest_NQR_line_MHz": 43.9}, "As2": {"Vzz_1e21_V_per_m2": -7.55, "asymmetry": 0.0, "isotope": "75As", "quadrupole_coupling_size_MHz": 56.7, "highest_NQR_line_MHz": 28.4}}}, "structure": {"cell": {"a": 4.306, "c": 7.939}, "sites": [["Ca", "2g", 0, 0, 0.2469], ["Cu", "1c", "1/3", "2/3", 0], ["Au", "1f", "2/3", "1/3", 0.5], ["As", "1d", "1/3", "2/3", 0.5], ["As", "1e", "2/3", "1/3", 0]], "relaxed_in": "r²SCAN", "starting_structure": "a calculated one from the Open Quantum Materials Database"}, "ground_state": {"method": "r²SCAN", "program": "dft", "energy_above_hull_meV_per_atom": 27, "magnetic_order": "none"}, "notes_on_the_results": {"notes": ["By Löwdin's projections in the DFT code, Au's d orbitals hold 9.64 electrons, and dxy + dx²−y² − (dxz + dyz)/2 − dz² is −0.06, with z along the axis of Vzz. These counts move charge from anions to cations, so they compare only between sites with like neighbours, and to about 0.03 electron. A positive imbalance makes Vzz more positive, but uneven p orbitals, which aren't counted, often outweigh it.", "The gradient at Au is less sure than the known error says. Those of linear gold(I) were 11 to 38% too small, and those of square-planar gold(III) up to 1.9 mm/s off, most of all where the measured one is near zero.", "At Ca, Cu, As1 and As2, a coarser mesh of k-points may change the gradient by up to a quarter, or by 0.04 × 10²¹ V/m² where it is small.", "At Ca the asymmetry comes out as 0.00, and 43Ca's coupling and highest NQR line as 0.038 and 0.008 MHz. Only Vzz is given as a value, and it shows only that the gradient is near zero, since in a metal so small a one may be mostly the k-mesh's noise.", "The remaining notes are on the crystal's structure and ground state.", "The crystal's relaxation began in space group P3m1 with 6 atoms in the primitive cell, and ended within 0.03 Å of the higher symmetry of space group P-6m2."]}, "run_times": {"this_property": ["r²SCAN single point with electric field gradients (6 atoms, 3,600 k-points): 88 s on 4 vCPUs (Intel Xeon).", "r²SCAN single point with electric field gradients on a coarser k-mesh as a check (6 atoms, 1,800 k-points): 1.9 min on 4 vCPUs (Intel Xeon).", "r²SCAN single point (6 atoms, 972 k-points): 31 s on 4 vCPUs (AMD EPYC).", "Together these used 16 vCPU-minutes."]}}